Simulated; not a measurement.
{"formula": "SrCu2Ag", "space_group": "R3m", "property": "electric field gradients and quadrupole couplings", "method": {"name": "r²SCAN", "program": "dft", "known_error": "In our tests on 74 crystals, 83 quadrupole couplings of various elements lay typically 10% from the measured ones, and within 25% four times in five, though small ones can be far off."}, "notes": ["The gradients are for atoms at rest. Vzz is the tensor's principal value of largest size. A coupling is the size of eQVzz/h, for the isotope's tabulated quadrupole moment Q (Stone, IAEA, INDC(NDS)-0833, 2021). A site's number counts its element's sites in the structure's order."], "caution": "Some of these results are doubtful; see the notes after them.", "values": {"sites": {"Sr": {"Vzz_1e21_V_per_m2": -5.75, "asymmetry": 0.0, "isotope": "87Sr", "quadrupole_coupling_size_MHz": 42.4, "highest_NQR_line_MHz": 7.06}, "Cu1": {"Vzz_1e21_V_per_m2": 4.42, "asymmetry": 0.0, "Vzz_axis": "along c", "isotope": "63Cu", "quadrupole_coupling_size_MHz": 23.5, "highest_NQR_line_MHz": 11.8}, "Cu2": {"Vzz_1e21_V_per_m2": 3.51, "asymmetry": 0.0, "Vzz_axis": "along c", "isotope": "63Cu", "quadrupole_coupling_size_MHz": 18.7, "highest_NQR_line_MHz": 9.34}, "Ag": {"Vzz_1e21_V_per_m2": 9.98, "asymmetry": 0.0}}}, "structure": {"cell": {"a": 4.315, "c": 16.045}, "sites": [["Sr", "3a", 0, 0, 0], ["Cu", "3a", 0, 0, 0.196], ["Cu", "3a", 0, 0, 0.5172], ["Ag", "3a", 0, 0, 0.8048]], "relaxed_in": "r²SCAN", "starting_structure": "a calculated one from the Alexandria database"}, "ground_state": {"method": "r²SCAN", "program": "dft", "energy_above_hull_meV_per_atom": 92, "magnetic_order": "none"}, "notes_on_the_results": {"notes": ["By Löwdin's projections, Cu1's d orbitals hold 9.80 electrons, and dxy + dx²−y² − (dxz + dyz)/2 − dz² is −0.02, with z along the axis of Vzz; Cu2's d orbitals hold 9.81 electrons, and dxy + dx²−y² − (dxz + dyz)/2 − dz² is −0.02, with z along the axis of Vzz. These counts move charge from anions to cations, so they compare only between sites with like neighbours, and to about 0.03 electron. A positive imbalance makes Vzz more positive, but uneven p orbitals, which aren't counted, often outweigh it.", "At Sr and Ag, a coarser mesh of k-points may change the gradient by up to a quarter, or by 0.04 × 10²¹ V/m² where it is small."]}, "run_times": {"this_property": ["r²SCAN single point with electric field gradients, 2 runs (4 atoms): 22 s (5,324 k-points) and 24 s (12,544 k-points) on 16 vCPUs.", "r²SCAN single point (4 atoms, 2,560 k-points): 71 s on 4 vCPUs (Intel Xeon).", "Together these used 17 vCPU-minutes."]}}